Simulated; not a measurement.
{"formula": "Ag2ZnGeS4", "space_group": "Pmn2_1", "property": "band gap under pressure", "method": {"name": "r²SCAN, from cells of slightly less and more volume with the shape and atoms relaxed, at 0 K", "program": "dft", "known_error": "In our tests of r²SCAN on nine mostly stiff crystals without moments, the gap's dE/d ln V was on average 1.0 eV from the measured one and its dE/dP 7 meV per GPa, though a soft crystal's error per GPa can be many times that."}, "notes": ["The remaining notes are on the crystal's structure and ground state.", "r²SCAN puts Cu's and Ag's filled d levels too high, so such a compound's gap is typically 0.6 to 1.1 eV too narrow, and can close."], "caution": "The crystal's structure or ground state is in some doubt; see the notes after the results.", "structure": {"cell": {"a": 7.454, "b": 7.086, "c": 6.503}, "sites": [["Ag", "4b", 0.242, 0.1668, 0], ["Zn", "2a", 0, 0.3572, 0.4791], ["Ge", "2a", 0, 0.6607, 0.9846], ["S", "2a", 0, 0.3774, 0.8408], ["S", "2a", 0, 0.6516, 0.3269], ["S", "4b", 0.2446, 0.823, 0.8866]], "relaxed_in": "r²SCAN", "starting_structure": "a calculated one from the Alexandria database"}, "values": {"gap_slope_with_pressure_meV_per_GPa": 43.5, "gap_slope_with_log_volume_eV": -2.77, "least_direct_gap_slope_with_log_volume_eV": -2.77, "hydrostatic_bulk_modulus_GPa": 63.6}, "ground_state": {"method": "r²SCAN", "program": "dft", "energy_above_hull_meV_per_atom": 13, "band_gap_eV": 1.2, "magnetic_order": "none"}, "notes_on_the_results": {"notes": ["With 2% less and more volume (steps of 0.02 in ln V), and the shape and atoms relaxed, the pressure changes by +1.33 and −1.21 GPa, which is a bulk modulus of 63.6 GPa. Each 1% of volume changes a by 0.44%, b by 0.30% and c by 0.26%.", "The r²SCAN gap changes by +57 meV when squeezed and by −54 meV when stretched, so dE/d ln V is −2.77 eV and dE/dP is 43.5 meV per GPa.", "The gap stays direct, so the least direct gap has nearly the same slope.", "The remaining notes are on the crystal's structure and ground state.", "The crystal lies 13 meV per atom above another structure of this formula, one from the Materials Project in space group I-4."]}, "run_times": {"this_property": ["r²SCAN relaxation in a fixed cell, 6 runs (16 atoms, 120 k-points): from 19 s (2 steps) to 37 s (5 steps) on 16 vCPUs (AMD EPYC), summing to 3.1 min.", "r²SCAN single point with band energies, 3 runs (16 atoms, 36 k-points, bands at 46 k-points): 13 to 18 s each on 16 vCPUs (AMD EPYC), summing to 48 s.", "Together these used 62 vCPU-minutes."]}}